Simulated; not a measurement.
{"formula": "SnSe2", "space_group": "R-3m", "property": "orbital make-up of the electronic states", "method": {"name": "r²SCAN+rVV10, with Löwdin's projections of the states", "program": "our DFT code", "known_error": "In our tests on 61 crystals, our DFT code and VASP agreed within 0.05 eV on a centre and 1 point on a share nine times in ten, but another choice of orbitals often changes a share by 10 to 60% of itself, and typically moves a centre by 0.1 eV, or by 0.3 for an early metal's d and 0.7 for a metal's p."}, "notes": ["Our DFT code projects the states on free atoms' orbitals, made orthogonal by Löwdin's method, and our own script averages over energy, so counts and shares are approximate.", "A shell's centre is the mean energy of the middle 80% of its filled states, over all its element's atoms, and its marks are the means around their 10% and 90% points. Its count includes its share of the bonds, so a formally empty shell has one too.", "Energies are from the valence-band top, and states are counted down to −17 eV. A shell may have gaps between its marks, so its centre is a mean and needn't be a level. Weight in a distant band can pull a mark far out, and the centre too.", "The shares of the highest filled and the lowest empty state are means over any states that are degenerate with them. Those within 0.3 eV can differ, since a flatter band nearby can outweigh that state.", "The rest of the states lies in shells that aren't named, such as most elements' outer s, or in no orbital, as between the atoms.", "These states are calculated without spin–orbit coupling, which would split Se 4p and Sn 5p."], "caution": "The crystal's structure or ground state is in some doubt; see the notes after the results.", "values": {"filled_shells": {"Sn 5s": {"electrons_per_atom": 1.3, "centre_eV": -7.43, "lower_mark_eV": -13.3, "upper_mark_eV": -5.5}, "Sn 5p": {"electrons_per_atom": 2.1, "centre_eV": null, "lower_mark_eV": null, "upper_mark_eV": -1.7}, "Se 4p": {"electrons_per_atom": 4.4, "centre_eV": -1.97, "lower_mark_eV": -5.3, "upper_mark_eV": -0.3}}, "shares_within_0.3_eV_of_the_valence_band_top_percent": {"Se 4p": 97, "Sn 5p": 1, "the rest": 2}, "shares_within_0.3_eV_of_the_conduction_band_bottom_percent": {"Se 4p": 56, "Sn 5s": 37, "Sn 5p": 1, "the rest": 6}, "shares_of_the_highest_filled_state_percent": {"Se 4p": 98, "the rest": 2}, "shares_of_the_lowest_empty_state_percent": {"Se 4p": 56, "Sn 5s": 38, "the rest": 6}}, "structure": {"cell": {"a": 3.824, "c": 19.029}, "sites": [["Sn", "3a", 0, 0, 0], ["Se", "6c", 0, 0, 0.2506]], "relaxed_in": "r²SCAN+rVV10", "starting_structure": "a calculated one from the Alexandria database"}, "ground_state": {"method": "r²SCAN+rVV10", "program": "our DFT code", "energy_above_hull_meV_per_atom": 6, "magnetic_order": "none"}, "notes_on_the_results": {"notes": ["Part of Sn 5p lies far down, among the s bands, which pull its lower mark down to −12.8 eV, and can pull its centre too, which comes out at −5.05 eV, so neither is given as a value.", "The remaining notes are on the crystal's structure and ground state.", "The crystal's relaxation began in space group C2/m with 3 atoms in the primitive cell, and ended within 0.03 Å of the higher symmetry of space group R-3m.", "The crystal lies 6 meV per atom above another structure of this formula, a measured one (COD 1548807) in space group P-3m1.", "At its size, the gap in r²SCAN+rVV10 is typically 20 to 40% too narrow, by our tests, and can be under half the real one."]}, "run_times": {"this_property": ["Our DFT code, r²SCAN+rVV10 single point with density of states (3 atoms, 9×9×9 k-mesh, 17×17×17 k-mesh for the density of states): 9 s on 16 vCPUs (AMD EPYC)."]}}